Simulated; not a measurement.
{"film": "hydrogenated amorphous silicon carbonitride (SiCN:H) with 21% H", "guest": "Ba", "method": "Plane-wave PAW DFT in our DFT code, at Γ, in fixed periodic cells with one added atom of the guest. Many starts were proposed by a learned potential, and r²SCAN found every structure here, with a cutoff of 330 eV, coarse grids and a held total spin. Energies are single points at those structures, with a free spin and the program's search for lower electronic states, in r²SCAN, r²SCAN+rVV10 and PBEsol at 570 eV, and in HSE06 and DD-PBE0 at 510 eV. (The cutoffs are smooth, and the program's warnings quote their upper ends, 10% higher.) Another method may prefer another site, spin or path than r²SCAN's. DD-PBE0 is PBE0 with 1/ε∞ of exact exchange, here 0.23. A full shell with a wide gap was tested for a magnetic state only in r²SCAN. There is no spin–orbit coupling, and no thermal or zero-point term. A cell's highest filled and lowest empty Kohn–Sham levels are given where they lie at the guest, shifted for its images, which can put them outside the gap.", "cells": "The film is modelled by 5 periodic cells, with no surface, which were chosen from 12 for a low energy and a wide gap. Each was built from chosen groups, with no dangling bond, by Wooten, Winer and Weaire's bond switching on our own rough springs, at a chosen 2.35 g/cm³, so its chemistry is assumed, and a deposited film has more defects. The learned potential PET-MAD-S 1.6 then relaxed each, with or without a brief anneal, and kept whichever of 60 or more local disturbances lowered it, and r²SCAN+rVV10 relaxed it to zero stress. This record uses 2 of them. Once relaxed, the first has one twofold N.", "check_against_measurements": "We found no measured energy of solution or charge level to check these against. Ten ions' bonds in silica, two silicate glasses and As₂Se₃ were a mean of 3.7% from those in X-ray absorption, and mostly too long, which missed our mark of 3%. The measured ions have compensating charges nearby, which these lack, and six are in a glass of another composition.", "known_errors": "Cells scatter by a median 0.14 eV, and in 10 trials another seed's first search moved the stablest energy by a mean of 0.15 eV (each about 6% of a typical one), and at worst by 0.65 eV. In cells four times as large, 9 energies at charge +1 moved by a mean of 0.02 eV (about 1%), 16 at +2 by 0.10 eV (2%), and 10 at higher charges by 0.25 eV (5%), and at worst by 0.53 eV. About a tenth of charged sites have a potential that is centred away from the guest, and can be further off. VASP's r²SCAN, at the same structures, differed from 21 energies of solution by a mean of 0.04 eV (1.5%). A search twice as hard found a site over 0.1 eV lower for 16 of 81 charges, and ended that much higher for 3. Real films have rarer and deeper sites, and other defects, than a few small cells do, and their density may differ.", "film_alone": {"atoms_in_a_cell": {"Si": 46, "N": 32, "C": 26, "H": 28}, "density_g_per_cm3": 2.51, "r²SCAN_permittivity_at_Γ_as_a_median_of_three_cells": {"static": 7.48, "optical": 4.29}, "gap_at_Γ_eV": {"r²SCAN": 3.16, "r²SCAN+rVV10": 3.14, "PBEsol": 2.68, "HSE06": 3.91, "DD-PBE0": 4.5}, "flaws_summed_over_these_cells": {"N with 2 bonds": 1, "C with 5 bonds": 1, "Si with 5 bonds": 1, "N with 4 bonds": 1}}, "definitions": "An energy of solution is that of moving one atom from its own crystal (bcc Ba, relaxed in each semilocal method on a dense mesh), or from the vacuum, to the lowest site found in a cell. Any electrons go to or from the middle of that method's gap. A real contact sets another Fermi level, and each eV higher adds the charge × 1 eV, so a negative energy needn't mean that the metal dissolves. A charge is the whole cell's, and needn't be the guest's oxidation state. Its images are corrected by Kumagai and Oba's scheme. Charges from 0 to +2 were tried. A learned potential relaxed over 100 starts in a cell, in its voids and its bonds, and at each charge r²SCAN relaxed the lowest few and some others. The guest replaces no atom, so a slow reaction with the film could end lower. A charge has values only if r²SCAN leaves no loose electron, hole or spin in the film in at least half of the cells, though the film's own bonds may take up or give a pair of electrons. A level under 0 or over the gap lies in a band. Two of the film's atoms count as bonded up to 0.33 Å over their covalent radii's sum, unless both are Si, Ge, B or P and they share two or more N, O or C neighbours. A bond is listed as broken or made only if their distance also changes by over 0.5 Å, and a metal's contacts with metals, Si or Ge aren't listed.", "stablest_charge_at_mid-gap": {"r²SCAN": "0", "r²SCAN+rVV10": "0", "PBEsol": "0", "HSE06": "0", "DD-PBE0": "0"}, "its_mean_energy_of_solution_eV": {"from_its_crystal": {"r²SCAN+rVV10": -3.55, "PBEsol": -2.92}, "from_the_free_atom": {"r²SCAN": -5.24, "r²SCAN+rVV10": -5.75, "PBEsol": -5.04, "HSE06": -4.58, "DD-PBE0": -4.6}}, "references'_moments_μB": {"an_atom_of_its_crystal": {"r²SCAN": 0.0, "r²SCAN+rVV10": 0.1, "PBEsol": 0.0}}, "mean_charge_levels_over_the_valence_edge_eV": {"r²SCAN": {"+2/0": 0.53}, "r²SCAN+rVV10": {"+2/0": 0.53}, "PBEsol": {"+2/0": 0.45}, "HSE06": {"+2/0": 1.11}, "DD-PBE0": {"+2/0": 1.4}}, "methods_agree_on": {"the_stablest_charge": true, "the_sign_from_its_crystal": true, "the_sign_from_the_free_atom": true}, "by_charge": {"0": {"mean_from_its_crystal_eV": {"r²SCAN+rVV10": -3.55, "PBEsol": -2.92}, "mean_from_the_free_atom_eV": {"r²SCAN": -5.24, "r²SCAN+rVV10": -5.75, "PBEsol": -5.04, "HSE06": -4.58, "DD-PBE0": -4.6}, "r²SCAN_lowest_sites": {"cell 1": {"from_its_crystal_eV": -3.16, "film's_bonds_changed": {"broken": {"Si–C": 3, "Si–N": 1}, "made": {"Si–N": 2, "Si–C": 1, "Si–Si": 1}}, "neighbours_Å": "N 2.72, N 2.79, C 2.87, N 2.89, C 2.89, H 2.94, N 2.94, C 3.44", "cell's_moment_μB": 0}, "cell 2": {"film's_bonds_changed": {"broken": {"Si–N": 1, "Si–C": 2, "C–H": 1}, "made": {"Si–H": 1, "Si–C": 1}}, "neighbours_Å": "H 2.61, H 2.64, N 2.77, N 2.96, H 3.04, N 3.11, N 3.35", "guest's_Bader_charge_e": 1.61, "cell's_moment_μB": 0}}}, "+2": {"mean_from_its_crystal_eV": {"r²SCAN+rVV10": -1.46}, "mean_from_the_free_atom_eV": {"r²SCAN": -3.14, "r²SCAN+rVV10": -3.66, "PBEsol": -3.25, "HSE06": -2.9, "DD-PBE0": -2.91}, "r²SCAN_lowest_sites": {"cell 1": {"charge_correction_in_that_eV": 1.05, "film's_bonds_changed": {"broken": {"Si–C": 1}, "made": {"Si–C": 1, "Si–N": 1}}, "neighbours_Å": "H 2.54, H 2.66, H 2.73, N 2.78, N 2.83, H 2.95, H 2.96, N 3.34, N 3.41, N 3.45", "guest's_Bader_charge_e": 1.59, "cell's_moment_μB": 0, "atoms_within_3.6_Å_of_the_guest_xyz": "H -1.00 2.13 0.97; H 0.01 -2.45 -1.05; H 1.33 -1.53 -1.83; N -1.34 1.60 1.78; N 1.82 -1.29 1.65; N 0.73 1.62 -2.20; H -1.15 -2.03 1.80; H -2.25 -1.63 -1.03; C 0.46 -2.16 -2.02; H 1.34 -2.19 1.73; N 2.71 1.83 -0.63; N 0.09 3.33 -0.27; C -2.42 -1.18 -2.02; Si 1.44 2.77 -1.28; H -2.83 -0.19 -1.85; N -1.97 2.05 -1.89; N 1.53 1.38 2.77; Si -0.87 -1.29 -3.11"}, "cell 2": {"from_its_crystal_eV": -1.18, "charge_correction_in_that_eV": 1.2, "film's_bonds_changed": "none", "neighbours_Å": "H 2.44, H 2.60, N 2.78, N 2.86, H 2.92, N 2.98, N 3.34", "guest's_Bader_charge_e": 1.62, "cell's_moment_μB": 0, "atoms_within_3.6_Å_of_the_guest_xyz": "H 0.44 2.27 0.78; H 1.34 -2.12 -0.70; N -2.34 -1.31 0.72; N -1.25 0.22 -2.56; H -0.81 0.87 2.67; N -2.42 1.71 0.33; H -0.63 -0.32 -3.18; Si -3.28 0.16 0.36; N -0.28 -2.02 2.65; H 3.53 -0.17 -0.38; H 1.29 -0.02 -3.34"}}}}, "charges_with_no_value": {"+1": "In r²SCAN much of the spin lies in the film, away from the guest, in most or all of the cells."}, "doubts": ["Some of these results are doubtful; see the notes after them."], "notes_on_the_results": {"doubts": ["No lower charge than the stablest was tried.", "At charge 0 in cell 1, the guest binds to or undoes a flaw of the cell's own (C with 5 bonds), which may hold some of the charge, and may be rarer in a real film.", "At charge 0 in cell 2, the guest binds to or undoes a flaw of the cell's own (N with 4 bonds), which may hold some of the charge, and may be rarer in a real film.", "At charge +2 in cell 1, the film ends 0.92 eV lower in r²SCAN once the guest is taken out again, and that gain isn't counted."]}, "run_times": ["the guest's starting places, by geometry alone, 2 runs: 15 to 18 s each on 4 vCPUs (AMD EPYC 9755).", "relaxations with a learned potential, and not DFT, 12 runs (133 atoms): 7 to 41 s each on one shared H100.", "relaxations at each charge, in r²SCAN at the searches' cutoff, in our DFT code, 2 runs (133 atoms): 42 to 49 s each on one H100.", "single points in r²SCAN, then r²SCAN+rVV10, then PBEsol, with the search for lower states, in our DFT code, 6 runs (132 to 133 atoms): 62 to 96 s each on 8 vCPUs (AMD EPYC, AMD EPYC 9755).", "single points in HSE06, then DD-PBE0, with the search for lower states, in our DFT code, 2 runs (132 atoms): 12 s each on one H200.", "relaxations of the film with the guest taken out, in r²SCAN at the searches' cutoff, in our DFT code, 2 runs (132 atoms): 116 to 209 s each on 4 vCPUs (AMD EPYC 9755).", "single points in r²SCAN, with the search for lower states, in our DFT code, 2 runs (132 atoms): 106 to 240 s each on 8 vCPUs (AMD EPYC 9755).", "single points in HSE06, then DD-PBE0, with the search for lower states, in our DFT code, 4 runs (133 atoms): 14 to 15 s each on one H100.", "relaxations at each charge, in r²SCAN at the searches' cutoff, in our DFT code (133 atoms): 50 s on 4 vCPUs (AMD EPYC 9755).", "the free atom in r²SCAN, in our DFT code (1 atoms): 441 s on 8 vCPUs (AMD EPYC).", "the free atom in r²SCAN+rVV10, in our DFT code (1 atoms): 303 s on 8 vCPUs (AMD EPYC).", "the free atom in PBEsol, in our DFT code (1 atoms): 15 s on 8 vCPUs (AMD EPYC).", "the free atom in HSE06, in our DFT code (1 atoms): 33 s on 8 vCPUs (AMD EPYC).", "the free atom in DD-PBE0, in our DFT code (1 atoms): 52 s on 8 vCPUs (AMD EPYC).", "the guest's own crystal, relaxed in r²SCAN, in our DFT code (1 atoms): 53 s on 8 vCPUs (AMD EPYC).", "the guest's own crystal, relaxed in r²SCAN+rVV10, in our DFT code (1 atoms): 241 s on 8 vCPUs (AMD EPYC).", "the guest's own crystal, relaxed in PBEsol, in our DFT code (1 atoms): 17 s on 8 vCPUs (AMD EPYC)."]}